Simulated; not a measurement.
{"formula": "Rb2PbI2Br2", "space_group": "I4/mmm", "property": "spin–orbit splittings at the band edges", "method": {"name": "r²SCAN with spin–orbit coupling", "program": "dft", "known_error": "In our tests on 11 semiconductors with no atom heavier than tellurium, r²SCAN's split-off energies were typically 5% under the measured ones (in Carrier and Wei, arXiv:cond-mat/0403409), while its gaps are usually too narrow, and its spin splittings have had only one test against measurement (Sakano et al., arXiv:1205.3005)."}, "notes": ["The bands, and so the gap, were made self-consistent with spin–orbit coupling, with no atom moved.", "The crystal has an inversion, which with time reversal keeps every level twofold, so no band's spins are split.", "Coordinates of k are in the reciprocal axes of the conventional cell.", "The remaining notes are on the crystal's structure and ground state.", "Without spin–orbit coupling, the gap in r²SCAN+rVV10 of a halide of Tl or Pb is typically about 10% too narrow.", "With spin–orbit coupling a gap in r²SCAN+rVV10 is usually too narrow, so it needn't be nearer the real one than the gap without."], "structure": {"cell": {"a": 5.818, "c": 18.37}, "sites": [["Rb", "4e", 0, 0, 0.3687], ["Pb", "2a", 0, 0, 0], ["I", "4e", 0, 0, 0.1731], ["Br", "4c", 0, 0.5, 0]], "relaxed_in": "r²SCAN+rVV10", "starting_structure": "a calculated one from the Alexandria database"}, "values": {"r²SCAN_gap_without_the_coupling_eV": 2.38, "r²SCAN_gap_with_the_coupling_eV": 1.5, "valence_top_at": "zone-boundary point k = (0.5, 0.5, 0)", "conduction_bottom_at": "zone-boundary point k = (0.5, 0.5, 0)", "valence_spin_splitting_meV": 0, "valence_spin_splitting_coefficient_α_eV_Å": 0, "conduction_spin_splitting_meV": 0, "conduction_spin_splitting_coefficient_α_eV_Å": 0}, "ground_state": {"method": "r²SCAN+rVV10", "program": "dft", "energy_above_hull_meV_per_atom": 49, "magnetic_order": "none"}, "notes_on_the_results": {"notes": ["Without the coupling, the conduction edge at the zone-boundary point k = (0.5, 0.5, 0) has three levels within 1.16 eV. With it, the second pair of levels there lies 1.34 eV higher than the first, and the third 2.08 eV higher. The closest fit to one threefold level has a split-off energy of 1.51 eV. That doesn't count as a value, since levels so far apart may be unrelated, and fit by chance.", "Without the coupling, the valence edge isn't a threefold level that lies clear of the other bands, so it gets no split-off energy."]}, "run_times": {"this_property": ["r²SCAN single point, 2 runs (7 atoms): 7 s (32 k-points) and 9 s (147 k-points) on 4 vCPUs (Intel Xeon).", "r²SCAN single point with band energies, 2 runs (7 atoms, 32 k-points): 9 s (bands at 14 k-points) and 12 s (bands at 41 k-points) on 4 vCPUs (Intel Xeon).", "r²SCAN+SOC single point with band energies (7 atoms, 32 k-points, with a search for the band edges over many further k-points): 5 s on 16 vCPUs (AMD EPYC).", "Together these used 3.8 vCPU-minutes."]}}